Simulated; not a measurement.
{"formula": "Cs2ReI6", "space_group": "Fm-3m", "property": "electric field gradients and quadrupole couplings", "method": {"name": "r²SCAN+rVV10", "program": "our DFT code", "known_error": "In our tests on 74 crystals, none a known magnet or with a U, 83 quadrupole couplings lay typically 10% from the measured ones, but small ones can be far off, and in four salts with nearly degenerate d orbitals Fe's Mössbauer splittings were mostly 1.6 to 3 times too large."}, "notes": ["The gradients are for atoms at rest. Vzz is the tensor's principal value of largest size. A coupling is the size of eQVzz/h, for the isotope's tabulated quadrupole moment Q (Stone, IAEA, INDC(NDS)-0833, 2021).", "Spin–orbit coupling is left out, which can move the gradients at and beside Re and I. In our tests it moved some heavy elements' by next to nothing, and Bi's in Bi₂Se₃ by over half.", "The gradients are those of the magnetic state, whose order, uneven filling of the orbitals or slight distortion can give a site a gradient or an asymmetry that the structure's symmetry forbids. Where it makes a site's atoms differ, the largest is given. An NQR line leaves out the hyperfine field of that order, which would split it.", "The remaining notes are on the crystal's structure and ground state.", "Without a U, the gap in r²SCAN+rVV10 of a compound with moments on an open d shell can be several times too narrow.", "With spin–orbit coupling a gap in r²SCAN+rVV10 is usually too narrow, so it needn't be nearer the real one than the gap without.", "The magnetic orders were compared without spin–orbit coupling, which is strong on Re, and can change which is lowest.", "r²SCAN+rVV10 can choose the wrong magnetic order, or give one to a crystal that really has none."], "caution": "The crystal's structure or ground state is in some doubt; see the notes after the results.", "structure": {"cell": {"a": 11.399}, "sites": [["Cs", "8c", 0.25, 0.25, 0.25], ["Re", "4a", 0, 0, 0], ["I", "24e", 0.2401, 0, 0]], "relaxed_in": "r²SCAN+rVV10", "starting_structure": "a calculated one, made by putting other elements into a structure from the Materials Project or the Crystallography Open Database and relaxing it with the learned potential PET-OMat"}, "values": {"sites": {"Cs": {"Vzz_1e21_V_per_m2": 0.03, "asymmetry": 0.0, "isotope": "133Cs", "quadrupole_coupling_size_MHz": 0.0025, "highest_NQR_line_MHz": 0.0005}, "Re": {"Vzz_1e21_V_per_m2": null}, "I": {"Vzz_1e21_V_per_m2": 48.9, "asymmetry": 0.0, "Vzz_axis": "along ⟨100⟩ (towards a neighbouring Re)", "isotope": "127I", "quadrupole_coupling_size_MHz": 813, "highest_NQR_line_MHz": 244}}}, "ground_state": {"method": "r²SCAN+rVV10", "program": "our DFT code", "energy_above_hull_meV_per_atom": 0, "magnetic_order": "antiferromagnetic"}, "repeats": [{"of": "a calculation of field gradients", "report": ["Where the record gives no value, any figure that this repeat has for it isn't a value either.", "Electric field gradients at I, by VASP in r²SCAN+rVV10, for the crystal at rest. Vzz is the tensor's principal value of largest size, in 10²¹ V/m², and η its asymmetry. C_Q is the size of eQVzz/h, for ¹²⁷I, which has spin 5/2 and Q = −688 mb. Every atom is held where it was in our DFT code's calculation of the field gradients.", "I: Vzz = +47.5 along ⟨100⟩ (towards a neighbouring Re) and η = 0.00, so ¹²⁷I has C_Q = 791 MHz and its highest NQR line at 237 MHz.", "Among this site's atoms, Vzz lies along 3 different directions.", "Vzz at other sites: Cs +0.02, Re −0.17.", "Spin–orbit coupling is left out, which can move the gradients at and beside Re and I.", "In our tests in r²SCAN, gradients of over 10²¹ V/m² differed between the two codes by 2.5% in the median, and by 14% or more at one site in ten.", "The number of sites follows from the structure, which the repeat holds, so it isn't checked."]}], "notes_on_the_results": {"notes": ["In 10²¹ V/m², Vzz comes out as −0.21 (asymmetry 0.00) at Re. That isn't given as a value, since this run lacks the harder PAW data that we use for that element.", "Among the atoms of I, Vzz lies along 3 different directions.", "By Löwdin's projections, I's p orbital along the axis of Vzz holds 1.55 electrons, and the two across it 1.84 each on average. These counts move charge from anions to cations, so they compare only between sites with like neighbours, and to about 0.03 electron. In our tests such counts followed large changes of a gradient, but not always those of about 10%.", "The remaining notes are on the crystal's structure and ground state.", "In its magnetic order, a distortion strains the crystal by up to 0.2%, which is averaged out in the structure that is given.", "The ground state's band edges weren't searched for again with spin–orbit coupling, so its gap with that may be too wide."]}, "run_times": {"this_property": ["Our DFT code, r²SCAN+rVV10 single point with electric field gradients (18 atoms, 64 k-points, spin-polarised): 20 s on 16 vCPUs (AMD EPYC).", "Our DFT code, r²SCAN+rVV10 single point (18 atoms, 64 k-points, spin-polarised): 23 s on 16 vCPUs (AMD EPYC).", "Together these used 11 vCPU-minutes."]}}